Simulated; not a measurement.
{"formula": "Ta15Nb", "space_group": "Cmmm", "property": "electric field gradients and quadrupole couplings", "method": {"name": "r²SCAN", "program": "dft", "known_error": "In our tests on 74 crystals, 83 quadrupole couplings of various elements lay typically 10% from the measured ones, and within 25% four times in five, though small ones can be far off."}, "notes": ["Spin–orbit coupling is left out, which can move the gradients at and beside Ta. In our tests it moved some heavy elements' by next to nothing, and Bi's in Bi₂Se₃ by over half."], "caution": "Some of these results are doubtful; see the notes after them.", "values": {"sites": null}, "structure": {"cell": {"a": 6.615, "b": 9.347, "c": 9.342}, "sites": [["Ta", "2a", 0, 0, 0], ["Ta", "2b", 0.5, 0, 0], ["Ta", "2c", 0.5, 0, 0.5], ["Ta", "4e", 0.25, 0.25, 0], ["Ta", "4f", 0.25, 0.25, 0.5], ["Ta", "8n", 0, 0.252, 0.2488], ["Ta", "8o", 0.2482, 0, 0.251], ["Nb", "2d", 0, 0, 0.5]], "relaxed_in": "r²SCAN", "starting_structure": "a guess, made by putting other elements into another crystal's structure, and relaxing or resizing it with learned potentials"}, "ground_state": {"method": "r²SCAN", "program": "dft", "energy_above_hull_meV_per_atom": 9, "magnetic_order": "none"}, "notes_on_the_results": {"notes": ["The gradients are for atoms at rest. Vzz is the tensor's principal value of largest size, in 10²¹ V/m², and η its asymmetry. C_Q is the size of eQVzz/h, for ⁹³Nb, which has spin 9/2 and Q = −320 mb (Stone, IAEA, INDC(NDS)-0833, 2021). A site's number counts its element's sites in the structure's order. None is given as a value, since a gradient at Nb didn't settle.", "The gradient at Nb didn't settle, since its Vzz of about +0.27 changes by 0.37 on a coarser mesh of k-points.", "Vzz at other sites: Ta1 +0.46, Ta2 +0.25, Ta3 +1.19, Ta4 −1.06, Ta5 +3.82, Ta6 +0.40, Ta7 +1.73. Vzz at Ta1, Ta2, Ta3, Ta4, Ta6 and Ta7 is unsure, since it changes much with the k-points.", "At another element's site that isn't called unsure, a coarser mesh of k-points may change the gradient by up to a quarter, or by 0.04 × 10²¹ V/m² where it is small."]}, "run_times": {"this_property": ["r²SCAN single point with electric field gradients, 2 runs (16 atoms): 8 s (360 k-points) and 24 s (847 k-points) on 16 vCPUs (AMD EPYC)."]}}